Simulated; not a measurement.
{"formula": "HfTiO4", "space_group": "Cmmm", "property": "electric field gradients and quadrupole couplings", "method": {"name": "r²SCAN", "program": "dft", "known_error": "In our tests on 74 crystals, 83 quadrupole couplings of various elements lay typically 10% from the measured ones, and within 25% four times in five, though small ones can be far off."}, "notes": ["The gradients are for atoms at rest. Vzz is the tensor's principal value of largest size. A coupling is the size of eQVzz/h, for the isotope's tabulated quadrupole moment Q (Stone, IAEA, INDC(NDS)-0833, 2021). A site's number counts its element's sites in the structure's order.", "Spin–orbit coupling is left out, which can move the gradients at and beside Hf. In our tests it moved some heavy elements' by next to nothing, and Bi's in Bi₂Se₃ by over half.", "The remaining notes are on the crystal's structure and ground state.", "The gap in r²SCAN is typically 20 to 30% too narrow, by our tests."], "structure": {"cell": {"a": 6.633, "b": 6.692, "c": 3.101}, "sites": [["Hf", "2a", 0, 0, 0], ["Ti", "2c", 0.5, 0, 0.5], ["O", "4h", 0.205, 0, 0.5], ["O", "4i", 0, 0.3129, 0]], "relaxed_in": "r²SCAN", "starting_structure": "a calculated one from the Alexandria database"}, "values": {"sites": {"Hf": {"Vzz_1e21_V_per_m2": -11.9, "asymmetry": 0.03, "isotope": "177Hf", "quadrupole_coupling_size_MHz": 969, "highest_NQR_line_MHz": 208}, "Ti": {"Vzz_1e21_V_per_m2": 3.75, "asymmetry": 0.11, "Vzz_axis": "along b", "isotope": "49Ti", "quadrupole_coupling_size_MHz": 22.4, "highest_NQR_line_MHz": 4.8}, "O1": {"Vzz_1e21_V_per_m2": 2.66, "asymmetry": 0.23, "isotope": "17O", "quadrupole_coupling_size_MHz": 1.65, "highest_NQR_line_MHz": 0.489}, "O2": {"Vzz_1e21_V_per_m2": -3.23, "asymmetry": 0.29, "isotope": "17O", "quadrupole_coupling_size_MHz": 2.0, "highest_NQR_line_MHz": 0.591}}}, "ground_state": {"method": "r²SCAN", "program": "dft", "energy_above_hull_meV_per_atom": 61, "magnetic_order": "none"}, "notes_on_the_results": {"notes": ["The remaining notes are on the crystal's structure and ground state.", "Another structure of this formula, one from the Materials Project in space group P1, lies 32 meV per atom below the crystal."]}, "run_times": {"this_property": ["r²SCAN single point with electric field gradients (6 atoms, 512 k-points): 6 s on 4 vCPUs (AMD EPYC)."]}}